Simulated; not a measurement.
{"property": "binding of a point defect to a dislocation", "host": "Si", "host_structure": "diamond-cubic", "dislocation": "Frank partial of vacancy type", "burgers_vector": "1/3⟨111⟩, 3.14 Å long", "line": "⟨110⟩", "fault_plane": "{111}", "form": "5/7 ring, with every atom fourfold (rings as seen along the line), which in r²SCAN lies 0.07 eV/Å above the lowest form found", "defect": "interstitial W", "series": ["Interstitials at the Frank partial of vacancy type in Si, by defect", "Interstitial W at the dislocations of Si, by dislocation", "Interstitial W at the Frank partial of vacancy type in diamond-cubic elements, by host"], "definition": "The defect's energy in the perfect crystal less that at its best place found at the core, each over the same cell without it, so that a positive value means attraction. The defect is defined by the atoms added and removed, and may take any shape. The main value has the Fermi level at the middle of each method's own gap, and on each side the charge that HSE06 makes stable there, among those found. The cores' own bands keep their filling.", "cell": "A periodic cell of 616 atoms, 15.4 Å long along the line, has two straight dislocations of opposite sign, joined by a ribbon of intrinsic stacking fault. Each lies 16 Å from the nearest other, and the cell was strained to cancel its mean stress, except along the line. One dislocation takes the defect.", "method": "Plane-wave PAW DFT in our DFT code, at 0 K, with no vibrations or spin–orbit coupling. Every run has a cutoff of 330 eV (the middle of its fade, and below the program's default for many elements) and Gaussian smearing of 0.01 eV. r²SCAN relaxed the structures, at its own lattice. The values in HSE06 and a dielectric-dependent r²SCAN hybrid (8.5% exact exchange, which is 1/ε∞ in r²SCAN) are single points on those. Each supercell's energy follows our DFT code's search for lower electronic states, magnetic ones included. The reference is a perfect supercell of 576 atoms with the same length along the line. Forces are under 0.02 eV/Å, at the k-point (¼, ¼, ¼). Charged cells have Kumagai and Oba's correction, with r²SCAN's static permittivity (a mean of 11.7), and the two cells are aligned by the potential at the atoms farthest from the cores. A charge counts only where our own test finds its carriers bound to the defect, and not spread through the cell or along a core. A carrier that only a hybrid's own relaxation would trap is missed.", "search": "At the core the learned potential PET-MAD made 96 relaxations, from unlike hollows and other places and from random leaps. At each charge of the main search another learned potential relaxed 76 starts. In 200 more in all, the interstitial had changed places with a near atom. DFT relaxed 21 structures: the lowest of those, and at other charges its own lowest. The perfect crystal was searched likewise, with 3 in DFT.", "known_errors": "This kind of calculation missed its small check against measurements. In Si, r²SCAN binds neutral O 44% and neutral B 90% more strongly than measured, and neutral Au 53% more weakly, though measurements average over sites. A weaker check of sites, mostly against images of nitride alloys, passed with 9 of 10: in eight cases in GaN, AlN and diamond (four from one experiment) r²SCAN puts the solute on the observed side of the core, as its size alone would, and in GaN it picks the dislocation that gathers more Al, but not the one that gathers more Mg. Binding energies in other hosts, and the charge levels, are unchecked. In 15 repeats, a cell with 1.8 times the atoms changed r²SCAN's binding by 0.025 eV (3%) on average, and by up to 0.08 eV (20%) for a charged dopant in GaAs. In 5, a longer line changed it by 0.016 eV (1%) on average. In 29 random cases, two searches from different seeds, one twice as wide and neither with exchanges of atoms, gave main values within 0.05 eV in 25. For a vacancy and an interstitial in SiC they differed by 0.6 and 0.7 eV (19 and 66%). In 6 cases the energy at some charge differed by over 0.1 eV, so the other charges and the levels are less sure. On 67 bindings in 14 semiconductors, r²SCAN in VASP differed by 0.024 eV (2%) on average, and at most by 0.18 eV (43%), for Cu in InP. That leaves out five in which VASP ended in another spin state, and those in which it gave no value. In 58 tests of r²SCAN, PBEsol and RPBE on small cells, these settings gave forces within 0.5% of those at 600 eV with the default cores.", "charge": {"at_the_core": 0, "in_the_perfect_crystal": 0}, "binding_energy_eV": {"r²SCAN": 1.53, "HSE06": 1.73, "dielectric-dependent r²SCAN hybrid": 1.58}, "by_charge": {"+2": {"r²SCAN at the core": "leaves holes in a band", "r²SCAN in the perfect crystal": "10 Si at 2.44–2.82 Å, 0.0 μB, and metastable, as freeing carriers to a band gains 0.16 eV"}, "+1": {"r²SCAN at the core": "7 Si at 2.39–2.76 Å, 1.0 μB", "r²SCAN in the perfect crystal": "10 Si at 2.44–2.79 Å, 1.0 μB", "binding_eV": {"r²SCAN": 1.41, "HSE06": 1.47}}, "0": {"r²SCAN at the core": "7 Si at 2.31–2.87 Å, 0.0 μB", "r²SCAN in the perfect crystal": "10 Si at 2.44–2.75 Å, 0.0 μB"}, "−1": {"r²SCAN at the core": "8 Si at 2.32–2.88 Å, 1.0 μB, but not stable while the clean core is neutral, so the core itself may hold these carriers", "r²SCAN in the perfect crystal": "not calculated"}, "−2": {"r²SCAN at the core": "8 Si at 2.42–2.76 Å, 0.0 μB, but not stable while the clean core is neutral, so the core itself may hold these carriers", "r²SCAN in the perfect crystal": "not calculated"}}, "charge_levels": {"about": "Transitions between the charges that count, in eV above the perfect crystal's valence edge, so with no shallow, hydrogen-like ones. HSE06 has only the charges that r²SCAN makes stable in or near its gap, at the core or in the crystal. The core's are given only within the window in which the clean core stays neutral, as judged by the clean array's bands and by opening a bond to trap two carriers.", "r²SCAN": {"crystal's_gap": 0.77, "in_the_perfect_crystal": {"+1/0": 0.12}, "window": [0.15, 0.54], "at_the_core": "none found", "binding_eV_with_the_Fermi_level_at_the_window's_ends": [1.53, 1.53]}, "HSE06": {"crystal's_gap": 1.15, "in_the_perfect_crystal": {"+1/0": 0.37}, "window": [0.17, 0.92], "at_the_core": "none found", "binding_eV_with_the_Fermi_level_at_the_window's_ends": [1.53, 1.74]}}, "by_place": {"about": "r²SCAN's binding at each unlike place that it relaxed, with the charge +1 there and in the perfect crystal. It leaves out 2 where the defect didn't hold that charge or the other dislocation changed, which may be lower.", "columns": ["x from the core's middle (Å)", "y", "the clean site's volume (% over the crystal's)", "nearest atoms", "binding (eV)"], "rows": [[1.2, 1.0, 2.8, "7 Si at 2.39–2.76 Å", 1.41], [1.2, -1.9, 4.8, "8 Si at 2.32–2.76 Å", 1.09], [2.7, 5.2, 4.1, "10 Si at 2.40–2.90 Å", 0.32]]}, "structures_in_r²SCAN": {"about": "Of the main states. Atoms are given in Å from the guest, with z along the line, and at the core y normal to {111}. The crystal's nearest neighbours are 2.36 Å apart. An interstitial's clean site is the six nearest atoms of the clean cell. A Löwdin charge depends on its basis, and suits only a comparison of the two places.", "clean_core": {"period_ang": 3.85, "in_7.70_ang_of_line": {"rings_of_3_4_5_or_7_atoms": {"5": 4, "7": 6}, "atoms_without_their_four_usual_neighbours": {}}, "shortest_and_longest_bonds_ang": {"Si–Si": [2.26, 2.56]}, "least_and_greatest_bond_angle_deg": [85, 134]}, "at_the_core": {"ang_from_the_core's_middle": 0.8, "side": "away from the extra half-plane (stretched)", "clean_site's_Voronoi_volume_percent_over_the_crystal's": 0.5, "electron's_potential_energy_at_the_clean_site_over_the_far_atoms'_eV": -0.07, "nearest_atoms": "7 Si at 2.31–2.87 Å", "host_atoms_that_moved_over_0.3_bonds": 3, "Lowdin_charge_e": 0.16, "moment_added_to_the_cell_muB": 0.0, "atoms": ["W 0.00 0.00 0.00", "Si 2.18 -0.48 -0.58", "Si 0.80 -1.80 1.41", "Si -1.56 1.29 1.33", "Si -1.63 1.01 -1.72", "Si 0.57 0.71 2.54", "Si -2.09 -1.86 -0.15", "Si 0.79 -1.31 -2.43", "Si 1.50 2.45 -0.26", "Si -1.08 -0.25 -3.60", "Si 2.04 -1.05 3.25", "Si -1.50 3.28 -2.12", "Si -3.73 0.66 1.84", "Si -1.49 3.53 1.75", "Si -3.53 -1.59 1.70"]}, "in_the_perfect_crystal": {"nearest_atoms": "10 Si at 2.44–2.75 Å", "host_atoms_that_moved_over_0.3_bonds": 0, "Lowdin_charge_e": 0.04, "moment_added_to_the_cell_muB": 0.0, "relaxation_volume_from_the_cell's_pressure_ang3": 2.5, "atoms": ["W 0.00 0.00 0.00", "Si 1.15 -0.81 1.99", "Si -2.30 -0.81 0.00", "Si 0.00 2.44 0.00", "Si 1.15 -0.81 -1.99", "Si 2.24 -1.59 0.00", "Si -1.12 -1.59 1.94", "Si -2.24 1.59 0.00", "Si 1.12 1.59 1.94", "Si -1.12 -1.59 -1.94", "Si 1.12 1.59 -1.94"]}}, "run_times": ["r²SCAN relaxation of the host alone in the dipole's cell, with a search for lower electronic states, in our DFT code (616 atoms): 462 s on 32 vCPUs (AMD EPYC).", "a search of a defect's sites and shapes, with the learned potential PET-MAD, 2 runs (576 to 616 atoms): 230 to 607 s each on 16 vCPUs (AMD EPYC, Intel Xeon).", "r²SCAN relaxation of the defect in the dipole's cell, with a search for lower electronic states, in our DFT code, 21 runs (617 atoms): 50 to 161 s each on one H100.", "relaxations with a learned potential, and not DFT, 16 runs (577 to 617 atoms): 4 to 23 s each on one shared H100.", "r²SCAN relaxation of the host after the guest has left, in the dipole's cell, with a search for lower electronic states, in our DFT code, 2 runs (616 atoms): 32 to 34 s each on one H100.", "HSE06 single point of the defect in the dipole's cell, with a search for lower electronic states, in our DFT code, 4 runs (617 atoms): 67 to 82 s each on one H100.", "HSE06 single point of the host alone in the dipole's cell, with a search for lower electronic states, in our DFT code (616 atoms): 51 s on one H200.", "r²SCAN relaxation of carriers that the clean core traps, in the dipole's cell, with a search for lower electronic states, in our DFT code, 2 runs (616 atoms): 401 to 707 s each on 32 vCPUs (AMD EPYC).", "dielectric-dependent r²SCAN hybrid single point of the defect in the dipole's cell, with a search for lower electronic states, in our DFT code (617 atoms): 86 s on one H100.", "dielectric-dependent r²SCAN hybrid single point of the host alone in the dipole's cell, with a search for lower electronic states, in our DFT code (616 atoms): 67 s on one H200.", "r²SCAN relaxation of the host alone in the perfect supercell, with a search for lower electronic states, in our DFT code (576 atoms): 321 s on 32 vCPUs (AMD EPYC).", "r²SCAN relaxation of the defect in the perfect supercell, with a search for lower electronic states, in our DFT code, 3 runs (577 atoms): 751 to 1,953 s each on 32 vCPUs (AMD EPYC).", "HSE06 single point of the defect in the perfect supercell, with a search for lower electronic states, in our DFT code, 2 runs (577 atoms): 79 to 451 s each on one H200.", "HSE06 single point of the host alone in the perfect supercell, with a search for lower electronic states, in our DFT code (576 atoms): 47 s on one H100.", "HSE06 single point of the defect in the perfect supercell, with a search for lower electronic states, in our DFT code (577 atoms): 56 s on one H100.", "dielectric-dependent r²SCAN hybrid single point of the defect in the perfect supercell, with a search for lower electronic states, in our DFT code (577 atoms): 71 s on one H200.", "dielectric-dependent r²SCAN hybrid single point of the host alone in the perfect supercell, with a search for lower electronic states, in our DFT code (576 atoms): 56 s on one H200."]}